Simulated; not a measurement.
{"formula": "CuGa2O4", "space_group": "P4_122", "property": "band gap", "method": {"name": "HSE06, without phonons or spin–orbit coupling", "program": "dft", "known_error": "In our tests on nine magnetic oxides of copper, HSE06's gap was always wider than the measured one, by 1.4 eV on average."}, "notes": ["Whether the gap is direct is judged in the zone of the magnetic cell, which is twice as large as the crystal's primitive cell and folds its bands.", "Excitations within a partly filled d shell can absorb light far below this gap.", "The remaining notes are on the crystal's structure and ground state.", "r²SCAN can choose the wrong magnetic order, or give one to a crystal that really has none."], "caution": "The crystal's structure or ground state is in some doubt; see the notes after the results.", "values": {"band_gap_eV": 3.51, "gap_type": "direct", "least_direct_gap_eV": 3.51, "sizes_of_the_largest_moments_within_atomic_spheres_μB": {"Cu": 0.77}}, "measured": ["Measured on CuGa2O4 (amorphous): optical gap 3.59 eV (film, as-deposited by RF sputtering, not crystallized, Tauc plot)."], "structure": {"cell": {"a": 5.744, "c": 8.684}, "sites": [["Cu", "4a", 0, 0.2407, 0], ["Ga", "4b", 0.5, 0.2415, 0], ["Ga", "4c", 0.2552, 0.2552, 0.375], ["O", "8d", 0.0149, 0.2569, 0.7391], ["O", "8d", 0.257, 0.4832, 0.9901]], "relaxed_in": "r²SCAN", "starting_structure": "a calculated one from the Open Quantum Materials Database"}, "ground_state": {"method": "r²SCAN", "program": "dft", "energy_above_hull_meV_per_atom": 41, "band_gap_eV": 1.13, "magnetic_order": "antiferromagnetic"}, "notes_on_the_results": {"notes": ["The remaining notes are on the crystal's structure and ground state.", "Another structure of this formula, one from the Materials Project in space group Imma, lies 6 meV per atom below the crystal."]}, "run_times": {"this_property": ["HSE06 single point with band energies (56 atoms, 8 k-points, bands at 4 k-points, spin-polarised): 1.9 min on 32 vCPUs (AMD EPYC)."]}}